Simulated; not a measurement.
{"formula": "Mn4Ir2GaSi", "space_group": "P-4m2", "property": "plasma frequency and Fermi velocity", "method": {"name": "r²SCAN", "program": "The DFT code and BoltzTraP2 26.3.1", "known_error": "In our tests on 28 metals, its plasma frequencies missed the measured ones by 13% in the median and were mostly too high, most of all in the magnets Fe and FeSn, at 1.7 and 2.6 times the measured."}, "notes": ["BoltzTraP2 interpolated the bands from 192 irreducible k-points. The sums over the Fermi surface are at 300 K, without spin–orbit coupling. The plasma frequency is Drude's, unscreened. All electrons are taken to have one mean free path λ, which isn't calculated. Correlations that make electrons heavier are left out.", "These are the figures of the magnetic order that is given, and can change much with that order.", "The remaining notes are on the crystal's structure and ground state.", "r²SCAN can give a metal moments that are too large, or that the real one lacks, and can choose the wrong order.", "r²SCAN's large moments on Mn made several metals' volumes over 5% too large in our tests."], "caution": "The crystal's structure or ground state is in some doubt; see the notes after the results.", "values": {"plasma_frequency_eV": 3.04, "rms_fermi_velocity_1e5_m_per_s": 4.79, "resistivity_times_mean_free_path_1e-16_ohm_m2": 26.1, "lowest_plasma_frequency_eV": 2.8, "highest_plasma_frequency_eV": 3.16, "resistivity_times_mean_free_path_along_best_axis_1e-16_ohm_m2": 24.7, "resistivity_times_mean_free_path_along_worst_axis_1e-16_ohm_m2": 29.6, "spin_polarisation_of_current_percent": 78}, "structure": {"cell": {"a": 3.839, "c": 7.284}, "sites": [["Mn", "1a", 0, 0, 0], ["Mn", "1c", 0.5, 0.5, 0.5], ["Mn", "2g", 0, 0.5, 0.2529], ["Ir", "2g", 0, 0.5, 0.7399], ["Ga", "1b", 0.5, 0.5, 0], ["Si", "1d", 0, 0, 0.5]], "relaxed_in": "r²SCAN", "starting_structure": "a calculated one from the Open Quantum Materials Database"}, "ground_state": {"method": "r²SCAN", "program": "dft", "energy_above_hull_meV_per_atom": 4, "magnetic_order": "ferrimagnetic"}, "notes_on_the_results": {"notes": ["The plasma frequency is 3.16 eV in the ab plane and 2.80 along c, with a root mean square of 3.04.", "The resistivity times λ is 24.7 × 10⁻¹⁶ Ω m² in the ab plane and 29.6 along c, with a harmonic mean of 26.1.", "The mean plasma frequency is 2.87 eV for the majority spin and 1.02 eV for the minority spin, which add in squares. In these sums the two spins have 0.19 and 0.02 states per eV and atom, with root-mean-square velocities of 4.77 and 4.94 × 10⁵ m/s. With one relaxation time, the current's spin polarisation is 78%, in favour of the majority spin.", "The remaining notes are on the crystal's structure and ground state.", "The crystal's relaxation moved far from the starting structure."]}, "run_times": {"this_property": ["r²SCAN single point with band energies, 3 runs (8 atoms, 810 k-points, spin-polarised): from 13 s (bands at 75 k-points) to 27 s (bands at 320 k-points) on 16 vCPUs (AMD EPYC), summing to 61 s.", "BoltzTraP2, band interpolation and Boltzmann transport, 2 runs (8 atoms, 10 bands): 6 s (75 irreducible k-points) and 6 s (192 irreducible k-points) on 4 vCPUs (AMD EPYC).", "Together these used 17 vCPU-minutes."]}}